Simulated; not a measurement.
{"title": "On bare rutile SnO₂(110), one Sn atom takes 1 acnac", "sort": "removal by an acid", "process": "A model of a step in thermal atomic layer etching. Materials and reagents are varied systematically, so this pair needn't be a known or workable etch.", "surface": "bare rutile SnO₂(110). The reacting atom is one of the top Sn atoms, chosen for its low coordination. It starts with 5 O as neighbours.", "notation": "Each energy is that of its equation's right side less the left, so it's negative where energy is released. What isn't in square brackets is a gas. acnac is 4-iminopent-2-en-2-olate.", "series": [{"series": "On oxides, a metal atom takes 1 acnac", "what_changes": "the surface", "here": "bare rutile SnO₂(110)"}, {"series": "On the (110) face of a rutile dioxide, a metal atom takes 1 acnac", "what_changes": "the compound", "here": "SnO₂"}, {"series": "On bare rutile SnO₂(110), one Sn atom takes 1 of an anionic ligand", "what_changes": "the ligand", "here": "acnac"}, {"series": "On bare rutile SnO₂(110), one Sn atom takes one acnac after another", "what_changes": "their number", "here": 1}], "method": {"slab": "The slab was cut from the bulk crystal, with 4 trilayers, of which the lowest 2 are held. Its back is bare and relaxed. For this record DFT relaxed all but the 72 held atoms of the slab's 144 (Sn₄₈O₉₆), in a periodic cell of 11.71 by 11.71 Å at 70° (1.29 nm²) that is 32.5 Å high.", "dft": "Plane-wave PAW DFT in our DFT code, with a cutoff of 570 eV (around which the plane waves fade out), the Γ point alone, Gaussian smearing of 0.02 eV and a dipole correction. Each gas is one molecule in a box, at the same cutoff. Structures were converged on r²SCAN+rVV10's own forces, to 0.03 eV/Å unless a doubt says otherwise, by our optimiser, in which a learned potential only chooses the next point. Each energy is then a single point with a search for lower electronic states, magnetic ones included. The values in HSE06-D3(BJ), rev-vdW-DF2, RPBE and ωB97M-V are such single points on r²SCAN+rVV10's structures, and not those methods' own minima or saddles. RPBE has no dispersion term, so can put a state that dispersion binds, as it does a large adsorbed molecule, far too high.", "search": "Each changed surface was searched with the potential PET-MAD-S 1.6, learned from r²SCAN without spin, with D3(BJ) added, in 432 relaxations from random starts, short hot dynamics, ligands placed anew, hops of anions and hops of protons. Only forms in which every ligand is whole and bonded to the reacting atom, and no other metal atom has moved by over 1.6 Å, were counted. Those counts include a deeper search, from new starts and with more moves of anions, for the surface with 1 acnac on its Sn atom and 1 H on its O atoms. Molecules' shapes and spins were searched with the learned potential OrbMol-v2. DFT relaxed the lowest one or few of each, and its own lowest is given. A lower form may exist."}, "known_errors": ["This sort missed our check against whether acetylacetone etches oxide powders continuously, a little or not at all, which tests only an order. Over 9 cases, the energy of an atom's whole removal from one flat face in r²SCAN+rVV10 put 7 of 20 like pairs (35%) in the measured order, where the mark was 75% and chance gives 50%. So these energies alone don't tell which oxides an acid etches. No other acid was tested. Split afterwards, 4 of 6 pairs of one valence were right, but only 3 of the other 14. The likely reason is that these energies lack the entropy of the gas that is used up, and so favour a metal that takes more ligands.", "A search with twice the effort and another seed led DFT to a form of one of the changed surfaces over 0.1 eV lower in 11 of 46 repeated cases (by up to 1.33 eV). Those repeats were made without any deeper search. On halides, slabs with 1.5 to 2.1 times the atoms changed 12 cases' energies by 0.076 eV on average (2.1% of their mean size), and by at most 0.22. VASP, on the same structures and where it found the same total moments, changed 26 cases' energies by 0.035 eV on average (1.3% of their mean size), and by at most 0.18. A finer k-mesh changed 24 cases' energies by 0.007 eV on average (0.2% of their mean size), and by at most 0.08.", "With two or more ligands on the atom, one search alone can miss a far lower form. ", "Molecules and crystals passed our check of the changes between like cases, against measured or tabulated enthalpies, which include the vibrations that these energies lack. r²SCAN+rVV10's mean errors, with their shares of the enthalpies' mean size, were 0.17 eV (5%) for 19 sublimations of halides, 0.10 eV (9%) for 13 gaseous dimers and adducts, 0.31 eV (33%) for 9 gas reactions that each exchange two to four F for Cl (half of it from InF₃ alone) and 0.33 eV (35%) for 4 reactions that form gaseous acetylacetonates. In the first two groups its values mostly lie above the enthalpies. On r²SCAN+rVV10's structures the four shares were 4, 8, 50 and 52% in HSE06-D3(BJ); 11, 10, 39 and 46% in rev-vdW-DF2; 43, 42, 41 and 53% in RPBE; 4, 5, 35 and 24% in ωB97M-V.", "Energies are electronic ones, extrapolated to no smearing, with no zero-point, thermal or entropy terms and no spin–orbit coupling. They hold for this slab and coverage, and the slab's size wasn't varied for this case.", "These are differences between minima. No barrier was calculated, nor any decomposition of the ligands, and each gas is the one written molecule, though some would condense or form larger ones."], "doubts": ["Binding on this face changes with the number of layers. On the bare slab, split water is bound about 0.1 eV (6%) more weakly than with five or six."], "values": [{"quantity": "energy to take up the last ligand from its acid", "definition": "[the starting surface] + Hacnac → [the surface with 1 acnac on its Sn atom and 1 H on its O atoms]", "eV": {"r²SCAN+rVV10": -3.12, "HSE06-D3(BJ)": -3.1, "rev-vdW-DF2": -2.51, "RPBE": -0.99}, "agreement": "The 3 methods with dispersion agree on the sign, and span 0.61 eV, or 20% of r²SCAN+rVV10's value. RPBE, without dispersion, has the same sign as r²SCAN+rVV10."}], "states": {"about": "All of these are r²SCAN+rVV10's, unless a key names another method. An atom's number is its place in the cell, and a bonded neighbour is any atom within about 1.3 times the sum of the covalent radii. A slab's gap and edges are those of the whole thin slab at its k-points, surface states and underside included, so they aren't the material's own. The dipole is the whole cell's, and is positive where its positive end is on top. Numbers differ from state to state. Positions are those of the reacting atom, its ligands and their bonded neighbours, or of the atoms around a vacancy, with the vacuum along +z.", "each": [{"state": "the starting surface", "formula": "Sn₄₈O₉₆", "bonded_neighbours_Å": {"Sn116": "O104 1.98, O127 2.05, O128 2.05, O134 2.05, O133 2.05"}, "bonds_that_tie_it_to_the_surface_Å": {"Sn116": [1.98, 2.05, 2.05, 2.05, 2.05]}, "bader_charges_e": {"Sn116": 2.53}, "gap_eV": {"r²SCAN+rVV10": 1.44, "HSE06-D3(BJ)": 2.43}, "band_edges_from_the_vacuum_eV": {"r²SCAN+rVV10": {"highest_filled": -7.84, "lowest_empty": -6.4}, "HSE06-D3(BJ)": {"highest_filled": -8.65, "lowest_empty": -6.22}}, "dipole_e_Å": -0.02, "positions_Å": "O104 12.41 4.58 15.33; Sn116 12.40 4.58 17.31; O127 10.38 4.69 17.60; O128 13.00 6.52 17.60; O133 11.81 2.64 17.60; O134 14.43 4.48 17.60"}, {"state": "the surface with 1 acnac on its Sn atom and 1 H on its O atoms", "formula": "Sn₄₈C₅H₉NO₉₇", "other_starts_relaxed_by_dft_lie_higher_by_eV": [0.0, 0.1, 0.1], "bonded_neighbours_Å": {"Sn116": "O127 2.04, O104 2.05, O133 2.06, O146 2.07, O128 2.07, O134 2.08", "H145": "O140 0.97"}, "bonds_that_tie_it_to_the_surface_Å": {"Sn116": [2.04, 2.05, 2.06, 2.07, 2.08]}, "ligands'_bonds_to_metal_atoms_Å": ["acnac: O146–Sn116 2.07, N152–Sn115 2.14"], "rise_from_its_starting_place_Å": 0.12, "bader_charges_e": {"Sn116": 2.62, "O146": -1.28, "N152": -1.29, "sum over the ligands": -0.54}, "gap_eV": {"r²SCAN+rVV10": 0.91, "HSE06-D3(BJ)": 1.58}, "band_edges_from_the_vacuum_eV": {"r²SCAN+rVV10": {"highest_filled": -6.0, "lowest_empty": -5.09}, "HSE06-D3(BJ)": {"highest_filled": -6.46, "lowest_empty": -4.88}}, "dipole_e_Å": 0.89, "positions_Å": "O104 12.43 4.61 15.38; Sn115 9.81 2.75 17.49; Sn116 12.41 4.58 17.43; O127 10.37 4.71 17.44; O128 13.04 6.54 17.57; O133 11.87 2.59 17.31; O134 14.49 4.46 17.50; O140 14.28 1.89 18.90; H145 13.82 2.51 19.49; O146 12.39 4.26 19.48; C147 11.73 4.99 20.34; C148 12.48 6.13 20.95; C149 10.46 4.69 20.80; C150 9.68 3.54 20.59; C151 8.58 3.31 21.59; N152 9.80 2.65 19.62; H153 11.85 6.76 21.57; H154 12.93 6.75 20.17; H155 13.30 5.72 21.55; H156 10.08 5.36 21.55; H157 7.70 3.85 21.23; H158 8.32 2.25 21.66; H159 8.84 3.69 22.58; H160 9.23 1.83 19.82"}, {"state": "Hacnac", "formula": "C₅H₉NO", "bonded_neighbours_Å": {"H1": "N8 1.02"}, "bader_charges_e": {"H1": 0.51, "O2": -1.21, "N8": -1.28}}]}, "run_times": ["r²SCAN+rVV10 relaxation in our DFT code, with the learned potential PET-MAD choosing the steps, 5 runs (144 to 160 atoms): 77 to 213 s each on 16 vCPUs (AMD EPYC, Intel Xeon).", "r²SCAN+rVV10 single point in our DFT code, with a search for lower electronic states, 5 runs (144 to 160 atoms): 75 to 361 s each on 16 vCPUs (AMD EPYC, Intel Xeon, Intel Xeon Platinum 8259CL).", "search for low forms with the learned potential PET-MAD and D3(BJ), 4 runs (147 to 160 atoms): 1,395 to 3,445 s each on 16 vCPUs (AMD EPYC, Intel Xeon).", "search for low forms with the learned potential PET-MAD and D3(BJ) (144 atoms): 1,638 s on 32 vCPUs (Intel Xeon).", "rev-vdW-DF2 single point in our DFT code, with a search for lower electronic states, 2 runs (144 to 160 atoms): 55 to 110 s each on 16 vCPUs (AMD EPYC, Intel Xeon 6975P-C).", "RPBE single point in our DFT code, with a search for lower electronic states, 2 runs (144 to 160 atoms): 53 to 174 s each on 16 vCPUs (AMD EPYC, Intel Xeon Platinum 8259CL).", "HSE06-D3(BJ) single point in our DFT code, with a search for lower electronic states (144 atoms): 14 s on one H200.", "ωB97M-V single point in our DFT code, with a search for lower electronic states (144 atoms): 31 s on one H200.", "HSE06-D3(BJ) single point in our DFT code, with a search for lower electronic states (160 atoms): 839 s on 16 vCPUs (Intel Xeon 6975P-C).", "search for a molecule's low forms with the learned potential OrbMol-v2 (16 atoms): 68 s on 8 vCPUs (Intel Xeon).", "r²SCAN+rVV10 relaxation of a molecule in our DFT code, with the learned potential OrbMol-v2 choosing the steps (16 atoms): 30 s on 16 vCPUs (AMD EPYC).", "r²SCAN+rVV10 single point of a molecule in our DFT code, with a search for lower electronic states (16 atoms): 53 s on 8 vCPUs (AMD EPYC).", "rev-vdW-DF2 single point of a molecule in our DFT code, with a search for lower electronic states (16 atoms): 33 s on 8 vCPUs (AMD EPYC).", "RPBE single point of a molecule in our DFT code, with a search for lower electronic states (16 atoms): 18 s on 8 vCPUs (AMD EPYC).", "HSE06-D3(BJ) single point of a molecule in our DFT code, with a search for lower electronic states (16 atoms): 19 s on one H200.", "ωB97M-V single point of a molecule in our DFT code, with a search for lower electronic states (16 atoms): 20 s on one H200."]}